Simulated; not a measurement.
{"formula": "Cd2Zn2TeSe3", "space_group": "C2", "property": "Seebeck coefficient against doping and temperature", "of": {"carriers": "electrons"}, "method": {"name": "Boltzmann equation at a constant relaxation time, on HSE06's bands with spin–orbit coupling, as our own script fitted them to its levels and r²SCAN's", "program": "The DFT code and BoltzTraP2 26.3.1"}, "notes": ["BoltzTraP2 interpolated the bands from 256 k-points that symmetry leaves distinct, and misses further points near the edges by about 1 meV.", "Each mass is that of one parabolic band with as many electrons and the same conductivity or Seebeck coefficient.", "The values without an axis are for grains of all orientations side by side. In so low a symmetry the axes are the conductivity's principal ones, which are found anew at each doping and temperature.", "While one sign of carrier conducts, the coefficient depends on how the relaxation time changes with energy, and not on its length. The second set of values has scattering in proportion to the density of states, which in doped crystals missed measurements by more, nearly always falling short, and sometimes had the wrong sign.", "The highest power factor is sought among the dopings of 10¹⁷ to 10²¹ per cm³ that give the coefficient the carriers' own sign, and leave the Fermi level within 0.5 eV of the gap.", "Doping only moves the Fermi level in the static crystal's bands, which is crude at 10²¹ per cm³. Phonon drag and polarons are left out, and whether the crystal can be so doped or so heated isn't calculated.", "The remaining notes are on the crystal's structure and ground state.", "The gap in r²SCAN+rVV10 is typically 20 to 30% too narrow, by our tests.", "With spin–orbit coupling a gap in r²SCAN+rVV10 is usually too narrow, so it needn't be nearer the real one than the gap without."], "caution": "Some of these results are doubtful; see the notes after them.", "values": {"net_doping_per_cm3": [1e+18, 1e+19, 1e+20, 1e+21], "seebeck_coefficient_microvolt_per_K": {"300 K": [-226, -78, -21, null], "600 K": [-316, -140, -43, null], "900 K": [-372, -187, -64, null]}, "seebeck_coefficient_with_scattering_by_density_of_states_microvolt_per_K": {"300 K": [-177, -45, -5, null], "600 K": [-260, -92, -11, null], "900 K": [-311, -130, -19, null]}, "seebeck_coefficient_by_axis_microvolt_per_K": {"best conducting": {"300 K": [-226, -78, -21, null], "600 K": [-315, -139, -42, null], "900 K": [-371, -186, -64, null]}, "second": {"300 K": [-226, -78, -21, null], "600 K": [-316, -140, -43, null], "900 K": [-372, -187, -63, null]}, "third": {"300 K": [-226, -78, -21, null], "600 K": [-316, -140, -43, null], "900 K": [-372, -187, -64, null]}}, "conductivity_over_relaxation_time_1e18_per_ohm_m_s": {"300 K": [0.22, 2.0, 14, null], "600 K": [0.21, 1.9, 14, null], "900 K": [0.19, 1.8, 13, null]}, "conductivity_over_relaxation_time_by_axis_1e18_per_ohm_m_s": {"best conducting": {"300 K": [0.23, 2.0, 14, null], "600 K": [0.21, 1.9, 14, null], "900 K": [0.19, 1.8, 13, null]}, "second": {"300 K": [0.22, 2.0, 14, null], "600 K": [0.2, 1.9, 14, null], "900 K": [0.19, 1.8, 13, null]}, "third": {"300 K": [0.22, 2.0, 14, null], "600 K": [0.2, 1.9, 14, null], "900 K": [0.19, 1.8, 13, null]}}, "undoped_seebeck_coefficient_microvolt_per_K": {"900 K": -636}, "undoped_seebeck_coefficient_with_scattering_by_density_of_states_microvolt_per_K": {"900 K": -912}, "undoped_seebeck_coefficient_by_axis_microvolt_per_K": {"best conducting": {"900 K": -592}, "second": {"900 K": -637}, "third": {"900 K": -683}}, "undoped_conductivity_over_relaxation_time_1e18_per_ohm_m_s": {"900 K": 0.00017}, "undoped_conductivity_over_relaxation_time_by_axis_1e18_per_ohm_m_s": {"best conducting": {"900 K": 0.00017}, "second": {"900 K": 0.00017}, "third": {"900 K": 0.00016}}, "undoped_carriers_of_each_sign_per_cm3": {"900 K": 740000000000000.0}, "fermi_level_above_the_conduction_band_bottom_eV": {"300 K": [0.01, 0.13, 0.5, null], "600 K": [-0.05, 0.11, 0.49, null], "900 K": [-0.14, 0.07, 0.48, null]}, "conductivity_mass_in_electron_masses": {"300 K": [0.13, 0.14, 0.2, null], "600 K": [0.14, 0.15, 0.21, null], "900 K": [0.15, 0.16, 0.21, null]}, "seebeck_mass_in_electron_masses": {"300 K": [0.12, 0.13, 0.15, null], "600 K": [0.12, 0.13, 0.15, null], "900 K": [0.13, 0.13, 0.16, null]}, "highest_power_factor_over_relaxation_time_1e10_W_per_m_K2_s": {"300 K": 1.4, "600 K": 3.8, "900 K": 6.8}, "doping_at_that_power_factor_per_cm3": {"300 K": 3e+18, "600 K": 1e+19, "900 K": 2e+19}, "seebeck_coefficient_at_that_power_factor_microvolt_per_K": {"300 K": -137, "600 K": -135, "900 K": -135}, "gap_of_these_bands_eV": 1.63}, "structure": {"cell": {"a": 13.194, "b": 6.001, "c": 6.009, "beta": 116.52}, "sites": [["Cd", "4c", 0.1294, 0, 0.869], ["Zn", "4c", 0.1299, 0.5229, 0.3917], ["Te", "2a", 0, 0.2897, 0], ["Se", "2b", 0, 0.7364, 0.5], ["Se", "4c", 0.2499, 0.2645, 0.7224]], "relaxed_in": "r²SCAN+rVV10", "starting_structure": "a calculated one from the Open Quantum Materials Database"}, "ground_state": {"method": "r²SCAN+rVV10", "program": "dft", "energy_above_hull_meV_per_atom": 25, "magnetic_order": "none"}, "notes_on_the_results": {"notes": ["The bands are r²SCAN's, corrected by a fit to HSE06's own levels at 37 k-points. Near the edges the fit misses a point that is left out of it by about 1 meV, on average.", "The bands have a gap of 1.63 eV, against a gap of 1.17 eV in r²SCAN with spin–orbit coupling.", "Within 0.3 eV of their bottom, the conduction bands have minima at Γ (one valley).", "The undoped values hang on the gap, and the coefficient above all on the assumption that electrons and holes have the same relaxation time. At 900 K they hold only for a perfect crystal, since a real one's defects can outnumber so few carriers. At 900 K the coefficient can be tens of μV/K off, since the sums count no state over 18 kT from the Fermi level. At 300 and 600 K the gap is too wide for the sums to give them.", "A null Seebeck coefficient at one doping is where the Fermi level would lie over 0.5 eV beyond the gap, which wasn't calculated."], "on_the_method": {"known_error": "In our only tests with gaps over 1 eV in r²SCAN, on three oxides and TiCoSb, whose gaps reach 2.2 eV, it fell short of all 14 measured coefficients, typically by a third."}}, "run_times": {"this_property": ["r²SCAN single point, 2 runs (8 atoms): 15 s (200 k-points) and 21 s (48 k-points) on 4 vCPUs.", "r²SCAN single point with band energies, 2 runs (8 atoms, 48 k-points): 29 s (bands at 5 k-points) and 48 s (bands at 106 k-points) on 4 vCPUs (Intel Xeon).", "r²SCAN+SOC single point with band energies, 6 runs (8 atoms, 48 k-points): from 12 s (bands at 7 k-points) to 37 s (bands at 69 k-points) on 16 vCPUs (AMD EPYC), summing to 3.0 min.", "Gaussian-process model of a hybrid's correction to the bands, 3 runs: 1 to 3 s each on 4 vCPUs (AMD EPYC), summing to 6 s.", "HSE06+SOC single point with band energies, 2 runs (8 atoms, 16 k-points, light settings): 3.7 min (bands at 12 k-points) and 4.9 min (bands at 18 k-points) on 16 vCPUs.", "BoltzTraP2, band interpolation and Boltzmann transport (8 atoms, 8 bands, 256 irreducible k-points): 20 s on 4 vCPUs (AMD EPYC).", "BoltzTraP2, band interpolation and search for valleys (8 atoms, 8 bands, 256 irreducible k-points): 18 s on 4 vCPUs (AMD EPYC).", "Together these used 3.3 vCPU-hours."]}}